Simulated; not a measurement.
{"title": "Sb dissolved in Cu", "series": ["Guests in Cu, on the host's site", "Sb in elemental metals, on the host's site"], "method": "Plane-wave PAW DFT in our DFT code, in a neutral periodic cell of the ideal crystal, of fixed size, at 0 K, with no zero-point energy or spin–orbit coupling. The learned potential PET-MAD-S 1.6 proposed starting structures, and gives none of the values. r²SCAN relaxed them with quicker settings: a 2×2×2 k-mesh, a smearing of 0.2 eV, coarser grids, larger cores for a host's late metals, and plane waves that fade out around 390 eV. r²SCAN's energies are single points at those structures, on a 6×6×6 mesh (interpolated from a coarser one) with that cutoff at 450 eV and a search for lower electronic and magnetic states, and are extrapolated from a smearing of 0.1 eV to none. PBEsol, RPBE and optB86b-vdW gave single points on the coarse mesh, with spin only where r²SCAN has moments and with those structures stretched to each one's own lattice, and take r²SCAN's correction for the mesh.", "definitions": "A solution energy is that of putting one guest atom in the crystal, and is positive where that costs energy. The guest comes from rhombohedral Sb. A removed host atom joins the host. A relaxation volume is by how much the defect would swell a free crystal, from the cell's pressure. The strain energy is roughly what that swelling would take off the solution energy, and hasn't been taken off. A route's highest saddle includes the making of any vacancy, and so is its activation energy in equilibrium, along its easiest direction. Routes and sites that aren't listed aren't compared, and may be lower.", "known_errors": "These solution energies haven't been checked against measurements. In metals, solutes' activation energies by vacancies were on average 6% off the measured ones, and their differences 74%. That misses our mark for the differences. In tests, a final mesh 1.6 times as dense moved 9 solution energies by 0.03 eV on average (0.9% of their size, and 0.06 eV at most). Cells of twice the size moved 15 solution energies by 0.05 eV on average (1.4% of their size, and 0.19 eV at most). VASP in our DFT code's place moved 9 solution energies by 0.01 eV on average (0.3% of their size, and 0.03 eV at most).", "host": {"name": "Cu", "structure": "face-centred cubic", "space_group": "Fm-3m (225)", "r²SCAN lattice constants, Å": [3.576, 3.576, 3.576], "r²SCAN bulk modulus, GPa": 162, "supercell": "108 sites, at least 10.73 Å from their images"}, "sites": {"on the Cu site": {"solution energy, eV": {"r²SCAN": 0.79, "PBEsol": 0.75, "RPBE": 0.75, "optB86b-vdW": 0.79}, "agreement": "r²SCAN, PBEsol, RPBE and optB86b-vdW put it from 0.75 to 0.79 eV, a spread of 5% of r²SCAN's value.", "in r²SCAN": {"guest's nearest atoms' distances, Å": {"Cu": [2.62, 2.62, 2.62, 2.62, 2.62, 2.62, 2.62, 2.62, 2.62, 2.62, 2.62, 2.62]}, "guest's Bader charge, e": 0.12, "guest's Bader volume, Å³": 17.4, "guest's moment, μB": 0.0, "relaxation volume, Å³": 11.7, "those distances in the perfect crystal, Å": {"Cu": [2.53, 2.53, 2.53, 2.53, 2.53, 2.53, 2.53, 2.53, 2.53, 2.53, 2.53, 2.53]}, "guest's distance from the site, Å": 0.0, "largest move of a host atom, Å": 0.09, "strain energy of the fixed cell, eV": 0.06, "atoms around the guest (x y z from it, Å)": "Cu 0.00 -1.85 1.85; Cu 0.00 1.85 1.85; Cu -1.85 0.00 1.85; Cu -1.85 -1.85 0.00; Cu 1.85 -1.85 0.00; Cu -1.85 1.85 0.00; Cu 1.85 0.00 1.85; Cu 0.00 -1.85 -1.85; Cu 0.00 1.85 -1.85; Cu 1.85 1.85 0.00; Cu -1.85 0.00 -1.86; Cu 1.85 0.00 -1.85"}}}, "compared": {"each route's highest saddle over the guest on its lowest site, eV": {"by vacancies": {"r²SCAN": 1.62, "PBEsol": 1.7, "RPBE": 1.36, "optB86b-vdW": 1.55}}}, "run_times": ["r²SCAN relaxation of the perfect supercell, in our DFT code (108 atoms): 44 s on 16 vCPUs (AMD EPYC).", "r²SCAN single points at the full cutoff, on the fine mesh with a search for lower electronic states, and on the coarse mesh, in our DFT code (108 atoms): 1,082 s on 16 vCPUs (AMD EPYC).", "single points in PBEsol, RPBE, optB86b-vdW, in our DFT code (108 atoms): 160 s on 8 vCPUs (AMD EPYC).", "relaxations of a reference crystal or molecule in each functional, in our DFT code, 4 runs (1 to 6 atoms): 7 to 57 s each on 8 vCPUs (AMD EPYC).", "a search for single sites' forms with the learned potential PET-MAD-S 1.6, which only proposes structures (108 atoms): 71 s on 4 vCPUs (Intel Xeon).", "r²SCAN relaxations of one site, in our DFT code (108 atoms): 51 s on 8 vCPUs (AMD EPYC).", "r²SCAN single points at the full cutoff, on the fine mesh with a search for lower electronic states, and on the coarse mesh, in our DFT code (108 atoms): 52 s on one H100.", "single points in PBEsol, RPBE, optB86b-vdW, in our DFT code (108 atoms): 16 s on one H100."]}